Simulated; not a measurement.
{"formula": "BaAuGa2Sn", "space_group": "Imm2", "property": "electric field gradients and quadrupole couplings", "method": {"name": "r²SCAN", "program": "dft", "known_error": "These runs use's own PAW data, which differ from the ground state's."}, "notes": ["The gradients are for atoms at rest. Vzz is the tensor's principal value of largest size. A coupling is the size of eQVzz/h, for the isotope's tabulated quadrupole moment Q (Stone, IAEA, INDC(NDS)-0833, 2021). A site's number counts its element's sites in the structure's order.", "Spin–orbit coupling is left out, which can move the gradients at and beside Au and Sn. In our tests it moved some heavy elements' by next to nothing, and Bi's in Bi₂Se₃ by over half."], "caution": "Some of these results are doubtful; see the notes after them.", "values": {"sites": {"Ba": {"Vzz_1e21_V_per_m2": 5.55, "asymmetry": 0.27, "isotope": "137Ba", "quadrupole_coupling_size_MHz": 31.7, "highest_NQR_line_MHz": 16.0}, "Au": {"Vzz_1e21_V_per_m2": 7.41, "asymmetry": 0.89, "Vzz_axis": "along a", "isotope": "197Au", "quadrupole_coupling_size_MHz": 98.0, "highest_NQR_line_MHz": 55.1}, "Ga1": {"Vzz_1e21_V_per_m2": -4.14, "asymmetry": 0.61, "isotope": "69Ga", "quadrupole_coupling_size_MHz": 17.1, "highest_NQR_line_MHz": 9.07}, "Ga2": {"Vzz_1e21_V_per_m2": -7.12, "asymmetry": 0.81, "isotope": "69Ga", "quadrupole_coupling_size_MHz": 29.4, "highest_NQR_line_MHz": 16.2}, "Sn": {"Vzz_1e21_V_per_m2": -11.9, "asymmetry": 0.21}}}, "structure": {"cell": {"a": 4.594, "b": 4.767, "c": 11.188}, "sites": [["Ba", "2a", 0, 0, 0], ["Au", "2a", 0, 0, 0.373], ["Ga", "2a", 0, 0, 0.604], ["Ga", "2b", 0, 0.5, 0.7462], ["Sn", "2b", 0, 0.5, 0.2471]], "relaxed_in": "r²SCAN", "starting_structure": "a calculated one from the Alexandria database"}, "ground_state": {"method": "r²SCAN", "program": "dft", "energy_above_hull_meV_per_atom": 11, "magnetic_order": "none"}, "notes_on_the_results": {"notes": ["By Löwdin's projections in the DFT code, Au's d orbitals hold 9.58 electrons, and dxy + dx²−y² − (dxz + dyz)/2 − dz² is 0.00, with z along the axis of Vzz. These counts move charge from anions to cations, so they compare only between sites with like neighbours, and to about 0.03 electron. A positive imbalance makes Vzz more positive, but uneven p orbitals, which aren't counted, often outweigh it.", "The gradient at Au is less sure than the known error says. Those of linear gold(I) were 11 to 38% too small, and those of square-planar gold(III) up to 1.9 mm/s off, most of all where the measured one is near zero.", "At Ba, Ga1, Ga2 and Sn, a coarser mesh of k-points may change the gradient by up to a quarter, or by 0.04 × 10²¹ V/m² where it is small.", "Where the asymmetry is near 1, Vzz's sign and axis say little.", "The remaining notes are on the crystal's structure and ground state.", "The crystal lies 11 meV per atom above another structure of this formula, one built by analogy with a form of BaAuIn₂Sn, in space group I4mm."]}, "run_times": {"this_property": ["r²SCAN single point with electric field gradients (5 atoms, 3,888 k-points): 1.9 min on 4 vCPUs (Intel Xeon).", "r²SCAN single point with electric field gradients on a coarser k-mesh as a check (5 atoms, 1,600 k-points): 69 s on 4 vCPUs (Intel Xeon).", "r²SCAN single point (5 atoms, 864 k-points): 49 s on 4 vCPUs (AMD EPYC).", "Together these used 16 vCPU-minutes."]}}